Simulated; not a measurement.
{"formula": "Y3Cu4Ge2", "space_group": "P-62m", "property": "Bader charges", "method": {"name": "r²SCAN, with Bader's analysis of the density", "program": "our DFT code", "known_error": "In our tests on over 100 crystals, our DFT code's and VASP's mean charges of an element differed by 0.01 e in the median, and by about 0.3 e at most, in perchlorates, where our DFT code's match a calculation with all the electrons."}, "notes": ["Sites are numbered by element in the order of the structure's list, and are given only where an element's atoms differ by 0.05 e or more.", "A Bader charge is not an oxidation state: in a salt it's usually smaller, and in an alloy it also counts how the atoms share the space.", "Our own script averages the atoms' charges, and gives any maximum of the density on a bond between two like atoms of a non-metal or metalloid to those atoms.", "Electrons between the atoms, as in an electride, count as an atom's unless the density has a maximum there."], "structure": {"cell": {"a": 6.81, "c": 4.102}, "sites": [["Y", "3f", 0.4066, 0, 0], ["Cu", "1a", 0, 0, 0], ["Cu", "3g", 0.7692, 0, 0.5], ["Ge", "2d", "1/3", "2/3", 0.5]], "relaxed_in": "r²SCAN", "starting_structure": "a calculated one from the Alexandria database"}, "values": {"mean_charges_e": {"Y": 1.64, "Cu": -0.48, "Ge": -1.5}, "charges_of_unlike_sites_e": {"Cu1": -0.68, "Cu2": -0.42}, "mean_basin_volumes_Å3": {"Y": 15.4, "Cu": 17.1, "Ge": 25.0}}, "ground_state": {"method": "r²SCAN", "program": "our DFT code", "energy_above_hull_meV_per_atom": 56, "magnetic_order": "none"}, "run_times": {"this_property": ["Our DFT code, r²SCAN single point with Bader charges (9 atoms, 768 k-points): 40 s on 4 vCPUs (AMD EPYC)."]}}